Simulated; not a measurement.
{"material": "Ni₂Si on InGaAs₂(001)", "family": "semiconductors under one contact", "design": {"semiconductor": "InGaAs2", "face": "(001)", "contact": "Ni2Si"}, "name": "Ni₂Si on InGaAs₂(001)", "semiconductor": "InGaAs2", "semiconductor_face": "(001)", "contact": "Ni2Si", "contact_structure": "Co₂Si type", "contact_space_group": "Pnma", "spin": "none, so any magnetic order is left out", "terminating_element": null, "segregated_element": null, "method": "Periodic cells of alternating semiconductor and contact, each with two interfaces and its own orientation of the contact, which takes the strain. The learned potential PET-MAD chose each cell's endings and arrangement. Our DFT code then relaxed all but the semiconductor's middle in r²SCAN (PAW, 480 eV). A barrier joins r²SCAN's Fermi level to the bulk's HSE06 band edges through the electrostatic potential in that middle, with spin–orbit coupling in the valence edge. It and the interface energy are means of the cell's two interfaces. The interface energy is against the bulk semiconductor and the strained contact, whose strain energy is the learned potential's, at the chemical potentials given, which are in the middle of any range that is left free, and against the pure element for any added atoms. That with no reservoir has each cell at the potentials that favour it least, of those that the two crystals allow with the difference between the two mixed elements held as given. A relaxation has settled once its forces are under 0.12 eV/Å and the next step promises under 0.03 eV, or once they are under 0.35 eV/Å and two steps have gained under 0.03 eV.", "check_against_measurements": {"summary": "The calculated electron barriers were compared with 84 published values, for cleanly laid metals and a few silicides on 16 semiconductors, and their difference between two semiconductors under one contact was 0.42 eV off (root mean square), or 0.38 eV without two partly finished cases. Diamond, SiC, GaN and ZnO were then set aside, as their barriers had been 0.6 to 1.2 eV off in separate checks of changing the contact, and on the other eleven it was 0.30 eV off, against 0.58 eV for predicting none, with barriers that were 0.16 eV too low on average, and nearly 0.4 eV on ZnS, ZnTe and CdTe. The difference between two contacts on one III–V crystal was worse than predicting none, and so was that between two nitrides or other such compounds on Si or Ge. On Ge, counting a later comparison, six of the seven contacts that were calculated under 0.35 eV measure 0.49 to 0.60. The ordered alloys, InAs, GaSb, AlSb, AlP, BP, BAs, BeTe, CdSe, the polar faces of CdS, compound contacts on any of these but Si and Ge, hole barriers, interface energies and the effect of changing the face are unchecked.", "properties": {"electron barrier": {"bar": "missed, with an error in a change of 0.42 eV, against a bar of 0.40 and 1.50 for predicting no change, once two partly finished cases are counted", "least_change_taken_as_resolved": "0.45 eV"}}, "failed": {"a barrier's change between two contacts on one III–V crystal": "an error in a change of 0.22 eV, against a bar of 0.40 and 0.17 for predicting no change", "a barrier's change between two nitrides or other such compounds on Si or Ge": "an error in a change of 0.36 eV, against a bar of 0.40 and 0.26 for predicting no change"}}, "notes": ["arsenic's chemical potential is against its layers as r²SCAN relaxed them, which lie much further apart than in grey arsenic", "every interface is clean and at 0 K; the search lets the outer 3 to 4 Å of each crystal mix, which for a reactive metal can take up most or all of the contact, as that may be only 11 Å thick", "the search is short and can miss the lowest arrangement, and the barriers have no image lowering or band bending", "the k-mesh is shifted to leave out the zone's centre, so states at a band's very edge aren't sampled; a negative barrier means that the Fermi level lies in the band, and its size is rough", "VASP supplied the band edges' small steps from the k-mesh to the true extrema, and the spin–orbit shift", "the two mixed elements' chemical potentials differ as the energies of formation of InAs and GaAs do, or as nearly as the contact allows", "InGaAs₂ is an ordered crystal, which stands for the alloy with equal parts"], "caution": "Some of these results are doubtful; see the notes after them.", "electron_barrier_eV": -0.04, "hole_barrier_eV": 0.56, "hse06_band_gap_eV": 0.52, "interface_energy_J_per_m2": 1.45, "interface_energy_with_no_reservoir_J_per_m2": 1.68, "values_are": "means over the cells", "cells_without_a_result": 0, "barrier_standard_error_eV": 0.08, "barrier_standard_error_is": "from the 0.14 eV by which such a contact's cells usually scatter", "chemical_potentials_against_the_elements_eV": {"In": -0.36, "Ga": -0.49, "As": -0.36, "Ni": -0.4, "Si": -0.79}, "cells": [{"contact_face": "(010)", "contact_strains_percent": [3.0, -3.0], "area_angstrom2": 103.5, "formula": "As48Ga25In24Ni97Si47", "electron_barrier_eV": -0.1, "hole_barrier_eV": 0.62, "interface_energy_J_per_m2": 1.55, "rough_electron_barriers_at_the_semiconductors_upper_and_lower_faces_from_the_field_in_its_middle_eV": [-0.04, -0.15], "k_mesh": [4, 2, 1], "largest_force_eV_per_angstrom": 0.06, "relaxation_settled": true, "thickest_mixed_layer_angstrom": 1.6, "contact_atoms": 144, "contact_atoms_over_3.6_angstrom_from_the_semiconductors": 99, "structure_from_the_learned_potential": {"lattice_angstrom": [[8.308, 0.0, 0.0], [0.0, 12.462, 0.0], [-1.171, -5.284, 38.608]], "species": ["Ni", "Ni", "Ni", "Ni", "Ni", "Ni", "Ni", "Ni", "Ni", "Si", "Ni", "Si", "Si", "Si", "Ni", "Si", "Ni", "Si", "Si", "Si", "Ni", "Ni", "Ni", "Si", "Ni", "Ni", "Ni", "Ni", "Ni", "Si", "Si", "Ni", "Ni", "Si", "Ni", "Ni", "As", "As", "Ga", "As", "In", "In", "In", "In", "In", "As", "As", "As", "As", "As", "In", "Ga", "Ga", "Ga", "Ga", "Ga", "Ga", "As", "As", "As", "As", "As", "As", "As", "In", "In", "In", "In", "In", "In", "As", "As", "As", "As", "As", "As", "Ga", "Ga", "Ga", "Ga", "Ga", "Ga", "As", "As", "As", "As", "As", "As", "In", "In", "In", "In", "In", "In", "As", "As", "As", "As", "As", "As", "Ga", "Ga", "Ga", "Ga", "Ga", "Ga", "As", "As", "As", "As", "As", "As", "In", "In", "In", "In", "In", "In", "As", "As", "As", "As", "As", "As", "Ga", "Ga", "As", "Ga", "Ga", "Ga", "Ni", "As", "As", "Ni", "Ga", "Ni", "Ni", "Ni", "Ni", "Ni", "Si", "Si", "Ni", "Si", "Ni", "Ni", "Si", "Si", "Ni", "Ni", "Ni", "Si", "Si", "Si", "Si", "Si", "Ni", "Ni", "Ni", "Si", "Ni", "Ni", "Ni", "Ni", "Ni", "Ni", "Ni", "Ni", "Ni", "Si", "Si", "Si", "Ni", "Ni", "Ni", "Si", "Si", "Si", "Ni", "Ni", "Ni", "Ni", "Ni", "Ni", "Ni", "Ni", "Ni", "Si", "Si", "Si", "Si", "Si", "Si", "Ni", "Ni", "Ni", "Ni", "Ni", "Ni", "Ni", "Ni", "Ni", "Ni", "Ni", "Ni", "Si", "Si", "Si", "Ni", "Ni", "Ni", "Si", "Si", "Si", "Ni", "Ni", "Ni", "Ni", "Ni", "Ni", "Ni", "Ni", "Ni", "Si", "Si", "Si", "Si", "Si", "Si", "Ni", "Ni", "Ni", "Ni", "Ni", "Ni", "Ni", "Ni", "Ni", "Ni", "Ni", "Ni"], "cartesian_positions_angstrom": [[5.808, 3.233, -14.822], [5.249, 0.449, -14.813], [4.713, 9.355, -14.856], [2.535, 4.552, -14.756], [4.833, 5.538, -14.677], [1.9, 0.95, -14.837], [2.059, 9.537, -14.679], [0.341, 11.341, -14.607], [7.925, 8.815, -14.86], [3.576, 2.471, -14.706], [7.408, 5.332, -14.689], [0.484, 3.522, -14.675], [6.102, 7.487, -14.618], [6.416, 10.83, -14.674], [3.147, 7.364, -14.706], [3.275, 11.582, -14.662], [7.679, 1.442, -14.614], [0.917, 6.829, -14.519], [5.798, 1.755, -13.054], [3.066, 5.856, -12.97], [1.627, 2.574, -12.996], [7.339, 3.396, -12.816], [3.611, 0.886, -12.926], [0.829, 0.375, -12.942], [4.744, 11.156, -13.002], [0.866, 5.162, -12.882], [4.831, 7.202, -12.693], [4.223, 3.749, -12.873], [7.653, 7.218, -12.876], [3.758, 9.18, -12.854], [0.251, 9.582, -12.862], [6.31, 9.285, -12.845], [6.999, 12.078, -12.783], [6.209, 5.343, -12.792], [2.138, 10.821, -12.615], [1.969, 7.936, -12.424], [2.388, 4.024, -11.365], [5.253, 0.232, -11.226], [-0.43, 1.688, -11.249], [2.354, 0.082, -11.101], [6.155, 6.932, -10.434], [1.932, 6.589, -10.236], [6.289, 10.082, -10.433], [2.096, 9.711, -10.251], [5.592, 3.632, -10.633], [4.132, 6.277, -8.729], [8.134, 6.298, -8.722], [4.218, 10.257, -8.731], [0.005, 10.306, -8.734], [-0.261, 2.016, -8.708], [2.221, 2.174, -9.333], [0.037, -0.09, -7.339], [8.186, 4.214, -7.352], [8.26, 8.308, -7.26], [4.26, 12.345, -7.322], [4.147, 4.249, -7.228], [4.158, 8.282, -7.264], [4.629, 2.178, -8.514], [6.297, -0.032, -5.926], [6.207, 4.18, -5.89], [6.213, 8.304, -5.894], [2.134, 12.467, -5.986], [2.002, 4.164, -5.978], [2.06, 8.303, -5.931], [6.231, 10.385, -4.323], [6.231, 2.077, -4.323], [6.231, 6.231, -4.323], [2.077, 10.385, -4.323], [2.077, 2.077, -4.323], [2.077, 6.231, -4.323], [0.0, 10.385, -2.726], [8.308, 2.077, -2.726], [8.308, 6.231, -2.726], [4.154, 10.385, -2.726], [4.154, 2.077, -2.726], [4.154, 6.231, -2.726], [0.0, 0.0, -1.363], [8.308, 4.154, -1.363], [8.308, 8.308, -1.363], [4.154, 12.462, -1.363], [4.154, 4.154, -1.363], [4.154, 8.308, -1.363], [6.231, 0.0, 0.0], [6.231, 4.154, 0.0], [6.231, 8.308, 0.0], [2.077, 12.462, 0.0], [2.077, 4.154, 0.0], [2.077, 8.308, 0.0], [6.231, 10.385, 1.597], [6.231, 2.077, 1.597], [6.231, 6.231, 1.597], [2.077, 10.385, 1.597], [2.077, 2.077, 1.597], [2.077, 6.231, 1.597], [0.0, 10.385, 3.195], [8.308, 2.077, 3.195], [8.308, 6.231, 3.195], [4.154, 10.385, 3.195], [4.154, 2.077, 3.195], [4.154, 6.231, 3.195], [0.0, 0.0, 4.557], [8.308, 4.154, 4.557], [8.308, 8.308, 4.557], [4.154, 12.462, 4.557], [4.154, 4.154, 4.557], [4.154, 8.308, 4.557], [6.228, -0.066, 5.859], [6.234, 4.187, 5.845], [6.223, 8.335, 5.887], [2.081, 12.434, 6.014], [2.084, 4.15, 6.011], [2.08, 8.322, 5.997], [6.286, 2.064, 7.291], [6.249, 6.247, 7.416], [6.188, 10.381, 7.51], [2.123, 2.056, 7.646], [2.066, 6.249, 7.622], [2.018, 10.367, 7.685], [4.422, 1.993, 9.098], [8.202, 6.301, 9.14], [4.279, 6.208, 9.12], [8.146, 2.093, 9.096], [8.154, 10.33, 9.214], [4.211, 10.353, 9.264], [4.642, 4.119, 10.454], [7.862, 4.29, 10.513], [4.91, 8.258, 10.571], [7.695, 8.265, 10.615], [7.893, 12.371, 10.632], [4.651, 12.398, 10.703], [6.4, 2.054, 10.866], [2.082, 0.604, 11.059], [2.051, 3.592, 11.044], [6.283, 4.111, 12.29], [1.839, 6.517, 12.532], [6.277, 0.174, 12.513], [3.818, 7.943, 12.565], [6.331, 8.62, 12.725], [0.619, 8.688, 12.619], [3.606, 4.173, 12.69], [4.946, 2.249, 12.76], [7.457, 10.623, 12.783], [1.157, 11.747, 12.744], [7.669, 2.084, 12.771], [0.614, 4.366, 12.771], [1.695, 2.089, 12.8], [5.117, 5.984, 12.797], [2.542, 9.922, 12.809], [4.776, 10.572, 12.846], [7.454, 6.418, 12.836], [3.583, 0.331, 12.879], [2.127, 4.06, 14.499], [7.371, 4.762, 14.484], [7.751, 8.097, 14.522], [5.056, 12.189, 14.549], [4.565, 9.018, 14.532], [3.425, 6.042, 14.496], [7.9, 0.019, 14.576], [3.567, 2.238, 14.604], [1.872, 0.647, 14.607], [0.653, 10.161, 14.655], [6.426, 10.335, 14.748], [0.848, 6.192, 14.682], [5.181, 4.19, 14.612], [6.173, 1.781, 14.665], [2.336, 8.316, 14.582], [3.004, 11.071, 14.698], [5.733, 7.018, 14.689], [0.267, 2.706, 14.734], [2.196, 6.498, 16.443], [4.896, 2.45, 16.456], [7.746, 10.656, 16.528], [4.067, 7.798, 16.436], [6.876, 3.583, 16.425], [1.338, 11.914, 16.478], [5.093, 5.662, 16.432], [7.914, 1.423, 16.488], [2.341, 9.76, 16.47], [0.877, 4.469, 16.512], [3.71, 0.389, 16.414], [6.427, 8.627, 16.535], [1.879, 2.102, 16.536], [4.609, 10.406, 16.505], [7.365, 6.23, 16.451], [3.373, 4.176, 16.41], [6.21, 12.37, 16.497], [0.64, 8.242, 16.444], [7.478, 4.794, 18.305], [1.96, 0.642, 18.344], [4.707, 8.953, 18.333], [2.144, 3.866, 18.312], [4.878, 12.215, 18.326], [7.683, 8.016, 18.326], [3.417, 5.896, 18.3], [6.187, 1.737, 18.29], [0.658, 10.03, 18.35], [0.193, 2.672, 18.334], [2.963, 10.991, 18.332], [5.734, 6.834, 18.306], [2.457, 8.286, 18.319], [5.23, 4.146, 18.28], [8.016, -0.03, 18.35], [0.886, 6.29, 18.307], [3.673, 2.123, 18.338], [6.41, 10.461, 18.357], [2.184, 6.496, 20.17], [4.965, 2.351, 20.174], [7.731, 10.662, 20.197], [4.124, 7.696, 20.162], [6.91, 3.524, 20.143], [1.348, 11.874, 20.203], [5.14, 5.605, 20.143], [7.925, 1.414, 20.194], [2.356, 9.75, 20.175], [0.898, 4.499, 20.162], [3.665, 0.342, 20.207], [6.43, 8.643, 20.167], [1.86, 2.101, 20.191], [4.608, 10.4, 20.198], [7.387, 6.24, 20.177], [3.428, 4.101, 20.152], [6.196, 12.402, 20.184], [0.654, 8.24, 20.179], [7.527, 4.735, 21.996], [1.96, 0.632, 22.057], [4.763, 8.893, 22.022], [2.123, 3.871, 22.003], [4.915, 12.187, 22.055], [7.647, 8.022, 22.024], [3.429, 5.893, 22.014], [6.197, 1.735, 22.017], [0.639, 10.022, 22.054], [0.231, 2.579, 22.088], [2.959, 10.967, 22.033], [5.773, 6.772, 22.064], [2.478, 8.269, 21.958], [5.244, 4.145, 21.908], [8.012, -0.018, 22.089], [0.888, 6.25, 22.041], [3.69, 2.122, 22.055], [6.435, 10.423, 22.04]]}, "structure_relaxed_in_r2scan": {"lattice_angstrom": [[8.308, 0.0, 0.0], [0.0, 12.462, 0.0], [-1.203, -5.331, 38.623]], "species": ["Ni", "Ni", "Ni", "Ni", "Ni", "Ni", "Ni", "Ni", "Ni", "Si", "Ni", "Si", "Si", "Si", "Ni", "Si", "Ni", "Si", "Si", "Si", "Ni", "Ni", "Ni", "Si", "Ni", "Ni", "Ni", "Ni", "Ni", "Si", "Si", "Ni", "Ni", "Si", "Ni", "Ni", "As", "As", "Ga", "As", "In", "In", "In", "In", "In", "As", "As", "As", "As", "As", "In", "Ga", "Ga", "Ga", "Ga", "Ga", "Ga", "As", "As", "As", "As", "As", "As", "As", "In", "In", "In", "In", "In", "In", "As", "As", "As", "As", "As", "As", "Ga", "Ga", "Ga", "Ga", "Ga", "Ga", "As", "As", "As", "As", "As", "As", "In", "In", "In", "In", "In", "In", "As", "As", "As", "As", "As", "As", "Ga", "Ga", "Ga", "Ga", "Ga", "Ga", "As", "As", "As", "As", "As", "As", "In", "In", "In", "In", "In", "In", "As", "As", "As", "As", "As", "As", "Ga", "Ga", "As", "Ga", "Ga", "Ga", "Ni", "As", "As", "Ni", "Ga", "Ni", "Ni", "Ni", "Ni", "Ni", "Si", "Si", "Ni", "Si", "Ni", "Ni", "Si", "Si", "Ni", "Ni", "Ni", "Si", "Si", "Si", "Si", "Si", "Ni", "Ni", "Ni", "Si", "Ni", "Ni", "Ni", "Ni", "Ni", "Ni", "Ni", "Ni", "Ni", "Si", "Si", "Si", "Ni", "Ni", "Ni", "Si", "Si", "Si", "Ni", "Ni", "Ni", "Ni", "Ni", "Ni", "Ni", "Ni", "Ni", "Si", "Si", "Si", "Si", "Si", "Si", "Ni", "Ni", "Ni", "Ni", "Ni", "Ni", "Ni", "Ni", "Ni", "Ni", "Ni", "Ni", "Si", "Si", "Si", "Ni", "Ni", "Ni", "Si", "Si", "Si", "Ni", "Ni", "Ni", "Ni", "Ni", "Ni", "Ni", "Ni", "Ni", "Si", "Si", "Si", "Si", "Si", "Si", "Ni", "Ni", "Ni", "Ni", "Ni", "Ni", "Ni", "Ni", "Ni", "Ni", "Ni", "Ni"], "cartesian_positions_angstrom": [[5.781, 3.234, -14.835], [5.279, 0.528, -14.797], [4.714, 9.398, -14.891], [2.55, 4.671, -14.771], [4.884, 5.591, -14.687], [1.889, 1.006, -14.85], [2.1, 9.608, -14.74], [0.311, 11.364, -14.6], [7.949, 8.843, -14.924], [3.519, 2.554, -14.722], [7.418, 5.349, -14.722], [0.53, 3.589, -14.712], [6.107, 7.552, -14.622], [6.381, 10.908, -14.712], [3.129, 7.368, -14.709], [3.262, 11.667, -14.673], [7.712, 1.486, -14.679], [0.909, 6.865, -14.554], [5.783, 1.848, -13.022], [3.164, 5.886, -12.948], [1.582, 2.602, -13.014], [7.384, 3.439, -12.884], [3.589, 0.926, -12.949], [0.869, 0.364, -12.925], [4.709, 11.166, -13.022], [0.925, 5.227, -12.86], [4.916, 7.227, -12.631], [4.189, 3.761, -12.891], [7.677, 7.247, -12.916], [3.778, 9.149, -12.9], [0.32, 9.477, -12.904], [6.362, 9.354, -12.948], [6.933, 12.228, -12.829], [6.23, 5.344, -12.809], [2.15, 10.764, -12.606], [2.014, 7.897, -12.392], [2.407, 4.0, -11.369], [5.2, 0.264, -11.244], [-0.41, 1.745, -11.336], [2.382, -0.019, -11.071], [6.083, 6.685, -10.35], [1.854, 6.526, -10.249], [6.288, 10.035, -10.53], [2.101, 9.628, -10.253], [5.665, 3.628, -10.651], [4.031, 6.263, -8.659], [8.108, 6.265, -8.662], [4.238, 10.237, -8.746], [-0.013, 10.275, -8.751], [-0.233, 2.002, -8.746], [2.25, 2.171, -9.398], [0.026, -0.109, -7.367], [8.188, 4.172, -7.341], [8.242, 8.306, -7.258], [4.249, 12.334, -7.346], [4.128, 4.23, -7.223], [4.14, 8.289, -7.253], [4.638, 2.167, -8.517], [6.289, -0.032, -5.934], [6.201, 4.171, -5.879], [6.197, 8.302, -5.881], [2.124, 12.457, -5.991], [1.992, 4.154, -5.954], [2.04, 8.311, -5.919], [6.231, 10.385, -4.323], [6.231, 2.077, -4.323], [6.231, 6.231, -4.323], [2.077, 10.385, -4.323], [2.077, 2.077, -4.323], [2.077, 6.231, -4.323], [0.0, 10.385, -2.726], [8.308, 2.077, -2.726], [8.308, 6.231, -2.726], [4.154, 10.385, -2.726], [4.154, 2.077, -2.726], [4.154, 6.231, -2.726], [0.0, 0.0, -1.363], [8.308, 4.154, -1.363], [8.308, 8.308, -1.363], [4.154, 12.462, -1.363], [4.154, 4.154, -1.363], [4.154, 8.308, -1.363], [6.231, 0.0, 0.0], [6.231, 4.154, 0.0], [6.231, 8.308, 0.0], [2.077, 12.462, 0.0], [2.077, 4.154, 0.0], [2.077, 8.308, 0.0], [6.231, 10.385, 1.597], [6.231, 2.077, 1.597], [6.231, 6.231, 1.597], [2.077, 10.385, 1.597], [2.077, 2.077, 1.597], [2.077, 6.231, 1.597], [0.0, 10.385, 3.195], [8.308, 2.077, 3.195], [8.308, 6.231, 3.195], [4.154, 10.385, 3.195], [4.154, 2.077, 3.195], [4.154, 6.231, 3.195], [0.0, 0.0, 4.557], [8.308, 4.154, 4.557], [8.308, 8.308, 4.557], [4.154, 12.462, 4.557], [4.154, 4.154, 4.557], [4.154, 8.308, 4.557], [6.234, -0.06, 5.856], [6.239, 4.181, 5.839], [6.224, 8.325, 5.877], [2.083, 12.433, 6.005], [2.082, 4.132, 5.994], [2.081, 8.32, 5.982], [6.308, 2.065, 7.312], [6.232, 6.238, 7.424], [6.213, 10.372, 7.505], [2.124, 2.046, 7.661], [2.07, 6.237, 7.609], [2.028, 10.362, 7.694], [4.423, 1.99, 9.08], [8.205, 6.301, 9.114], [4.265, 6.212, 9.122], [8.172, 2.103, 9.12], [8.169, 10.309, 9.218], [4.244, 10.361, 9.249], [4.637, 4.113, 10.457], [7.874, 4.314, 10.53], [4.97, 8.288, 10.596], [7.692, 8.233, 10.641], [7.896, 12.348, 10.674], [4.657, 12.393, 10.72], [6.412, 2.0, 10.905], [2.094, 0.548, 11.048], [2.066, 3.638, 11.043], [6.297, 4.112, 12.279], [1.875, 6.541, 12.54], [6.261, 0.119, 12.585], [3.866, 7.958, 12.586], [6.356, 8.658, 12.761], [0.631, 8.643, 12.654], [3.634, 4.168, 12.72], [4.969, 2.277, 12.774], [7.514, 10.624, 12.787], [1.2, 11.73, 12.776], [7.646, 2.041, 12.809], [0.635, 4.404, 12.776], [1.675, 2.071, 12.757], [5.105, 5.971, 12.808], [2.516, 9.897, 12.792], [4.72, 10.539, 12.838], [7.418, 6.414, 12.829], [3.624, 0.374, 12.888], [2.122, 4.03, 14.501], [7.409, 4.768, 14.478], [7.735, 8.06, 14.545], [4.988, 12.167, 14.583], [4.632, 9.029, 14.551], [3.4, 6.019, 14.518], [7.968, 0.089, 14.585], [3.586, 2.258, 14.609], [1.934, 0.66, 14.6], [0.618, 10.132, 14.676], [6.431, 10.441, 14.722], [0.848, 6.232, 14.674], [5.22, 4.225, 14.629], [6.128, 1.746, 14.683], [2.387, 8.358, 14.604], [2.97, 11.047, 14.694], [5.706, 7.004, 14.687], [0.244, 2.712, 14.728], [2.197, 6.533, 16.436], [4.905, 2.477, 16.472], [7.731, 10.729, 16.52], [4.081, 7.819, 16.449], [6.878, 3.603, 16.43], [1.342, 11.938, 16.468], [5.028, 5.679, 16.434], [7.855, 1.465, 16.488], [2.301, 9.78, 16.474], [0.889, 4.512, 16.503], [3.719, 0.423, 16.441], [6.46, 8.7, 16.508], [1.827, 2.074, 16.536], [4.574, 10.406, 16.505], [7.306, 6.21, 16.45], [3.363, 4.145, 16.425], [6.196, 12.392, 16.507], [0.649, 8.223, 16.457], [7.515, 4.789, 18.3], [2.003, 0.629, 18.336], [4.752, 8.956, 18.325], [2.111, 3.843, 18.306], [4.861, 12.175, 18.326], [7.656, 7.981, 18.309], [3.378, 5.878, 18.298], [6.142, 1.717, 18.319], [0.602, 10.002, 18.342], [0.158, 2.674, 18.33], [2.927, 10.98, 18.332], [5.699, 6.837, 18.301], [2.49, 8.33, 18.326], [5.259, 4.189, 18.287], [8.043, 0.018, 18.342], [0.881, 6.321, 18.302], [3.654, 2.173, 18.338], [6.405, 10.495, 18.356], [2.178, 6.54, 20.17], [4.946, 2.414, 20.18], [7.724, 10.711, 20.197], [4.122, 7.728, 20.16], [6.911, 3.547, 20.147], [1.354, 11.89, 20.196], [5.064, 5.639, 20.144], [7.856, 1.438, 20.194], [2.297, 9.769, 20.184], [0.912, 4.542, 20.161], [3.69, 0.39, 20.197], [6.449, 8.686, 20.157], [1.8, 2.075, 20.18], [4.551, 10.373, 20.198], [7.328, 6.214, 20.162], [3.403, 4.097, 20.142], [6.184, 12.377, 20.18], [0.644, 8.219, 20.169], [7.549, 4.741, 22.001], [1.988, 0.632, 22.046], [4.793, 8.876, 22.026], [2.107, 3.818, 21.992], [4.887, 12.149, 22.049], [7.627, 7.994, 22.011], [3.373, 5.885, 22.011], [6.144, 1.702, 22.004], [0.604, 10.006, 22.033], [0.193, 2.582, 22.066], [2.926, 10.965, 22.038], [5.742, 6.764, 22.052], [2.503, 8.315, 21.98], [5.25, 4.189, 21.889], [8.033, 0.011, 22.077], [0.865, 6.292, 22.027], [3.683, 2.142, 22.054], [6.418, 10.447, 22.036]]}}, {"contact_face": "(001)", "contact_strains_percent": [0.6, -6.0], "area_angstrom2": 103.5, "formula": "As48Ga24In24Ni92Si42", "electron_barrier_eV": -0.09, "hole_barrier_eV": 0.6, "interface_energy_J_per_m2": 1.44, "rough_electron_barriers_at_the_semiconductors_upper_and_lower_faces_from_the_field_in_its_middle_eV": [-0.27, 0.1], "depth_of_the_deepest_atom_whose_bonding_differs_from_the_bulks_angstrom": 4.3, "k_mesh": [4, 2, 1], "largest_force_eV_per_angstrom": 0.069, "relaxation_settled": true, "thickest_mixed_layer_angstrom": 0.0, "contact_atoms": 134, "contact_atoms_over_3.6_angstrom_from_the_semiconductors": 84, "structure_from_the_learned_potential": {"lattice_angstrom": [[4.154, 4.154, 0.0], [-12.462, 12.462, 0.0], [0.986, -5.214, 36.871]], "species": ["Ni", "Ni", "Ni", "Ni", "Ni", "Ni", "Si", "Si", "Si", "Si", "Si", "Si", "Ni", "Ni", "Ni", "Ni", "Ni", "Ni", "Ni", "Ni", "Ni", "Ni", "Ni", "Ni", "Si", "Si", "Si", "Si", "Si", "Si", "Ni", "Ni", "Ni", "Ni", "Ni", "Ni", "Ni", "Ni", "As", "As", "As", "As", "As", "As", "In", "In", "In", "In", "In", "In", "As", "As", "As", "As", "As", "As", "Ga", "Ga", "Ga", "Ga", "Ga", "Ga", "As", "As", "As", "As", "As", "As", "In", "In", "In", "In", "In", "In", "As", "As", "As", "As", "As", "As", "Ga", "Ga", "Ga", "Ga", "Ga", "Ga", "As", "As", "As", "As", "As", "As", "In", "In", "In", "In", "In", "In", "As", "As", "As", "As", "As", "As", "Ga", "Ga", "Ga", "Ga", "Ga", "Ga", "As", "As", "As", "As", "As", "As", "In", "In", "In", "In", "In", "In", "As", "As", "As", "As", "As", "As", "Ga", "Ga", "Ga", "Ga", "Ga", "Ga", "Ni", "Ni", "Ni", "Ni", "Ni", "Ni", "Ni", "Ni", "Ni", "Ni", "Ni", "Ni", "Si", "Si", "Si", "Si", "Si", "Si", "Ni", "Ni", "Ni", "Ni", "Ni", "Ni", "Ni", "Ni", "Ni", "Ni", "Ni", "Ni", "Si", "Si", "Si", "Si", "Si", "Si", "Ni", "Ni", "Ni", "Ni", "Ni", "Ni", "Ni", "Ni", "Ni", "Ni", "Ni", "Ni", "Si", "Si", "Si", "Si", "Si", "Si", "Ni", "Ni", "Ni", "Ni", "Ni", "Ni", "Ni", "Ni", "Ni", "Ni", "Ni", "Ni", "Si", "Si", "Si", "Si", "Si", "Si", "Ni", "Ni", "Ni", "Ni", "Ni", "Ni", "Ni", "Ni", "Ni", "Ni", "Ni", "Ni", "Si", "Si", "Si", "Si", "Si", "Si", "Ni", "Ni", "Ni", "Ni", "Ni", "Ni"], "cartesian_positions_angstrom": [[-0.262, 6.566, -15.915], [-0.928, 1.742, -15.918], [-7.206, 7.966, -15.901], [-6.502, 12.817, -15.914], [-9.967, 13.48, -15.902], [-3.734, 7.259, -15.839], [-6.827, 10.485, -15.589], [-3.329, 9.768, -15.581], [-10.258, 11.156, -15.572], [-4.073, 4.934, -15.544], [2.898, 3.571, -15.558], [-0.553, 4.244, -15.549], [-5.283, 8.944, -14.761], [-8.037, 14.489, -14.769], [-2.498, 3.374, -14.725], [1.012, 2.698, -14.711], [-1.818, 8.182, -14.672], [-8.727, 9.607, -14.664], [-4.87, 11.337, -14.361], [-8.385, 12.025, -14.358], [-5.671, 6.51, -14.295], [-2.233, 5.775, -14.299], [-11.909, 12.78, -14.274], [1.427, 5.08, -14.258], [-0.239, 6.593, -13.622], [-0.891, 1.985, -13.586], [-6.415, 12.881, -13.59], [-9.931, 13.535, -13.576], [-7.165, 8.113, -13.544], [-3.745, 7.247, -13.415], [-6.821, 10.372, -13.198], [-3.372, 9.468, -13.214], [-0.619, 4.208, -13.165], [-4.139, 4.648, -13.138], [-10.291, 10.994, -13.145], [2.866, 3.241, -13.051], [-5.41, 8.423, -12.245], [-8.034, 13.833, -12.27], [-4.835, 10.85, -12.059], [-8.35, 11.573, -11.966], [-11.843, 12.282, -11.96], [1.281, 4.502, -11.93], [-1.796, 8.666, -11.737], [-2.357, 4.471, -11.734], [-10.33, 14.506, -10.639], [-6.111, 6.703, -10.252], [-6.252, 14.167, -10.422], [-2.129, 2.287, -10.215], [-2.096, 6.531, -10.105], [-6.226, 9.629, -10.026], [0.092, 2.114, -8.819], [-8.355, 14.522, -8.786], [-8.39, 10.254, -8.7], [-4.084, 10.36, -8.625], [0.005, 6.303, -8.568], [-4.152, 6.296, -8.527], [-8.375, 8.234, -7.239], [-8.368, 12.463, -7.369], [-4.106, 4.2, -7.212], [-4.093, 8.345, -7.196], [0.003, 0.01, -7.392], [0.045, 4.148, -7.324], [-6.312, 12.45, -5.939], [-10.412, 12.452, -5.97], [-2.028, 8.318, -5.867], [-6.247, 8.321, -5.914], [2.115, 4.155, -5.961], [-2.009, 4.15, -5.915], [-6.231, 10.385, -4.323], [-10.385, 10.385, -4.323], [-2.077, 6.231, -4.323], [-6.231, 6.231, -4.323], [2.077, 2.077, -4.323], [-2.077, 2.077, -4.323], [-4.154, 10.385, -2.726], [-8.308, 10.385, -2.726], [0.0, 6.231, -2.726], [-4.154, 6.231, -2.726], [-8.308, 14.54, -2.726], [0.0, 2.077, -2.726], [-8.308, 8.308, -1.363], [-8.308, 12.462, -1.363], [-4.154, 4.154, -1.363], [-4.154, 8.308, -1.363], [0.0, 0.0, -1.363], [0.0, 4.154, -1.363], [-6.231, 12.462, 0.0], [-10.385, 12.462, 0.0], [-2.077, 8.308, 0.0], [-6.231, 8.308, 0.0], [2.077, 4.154, 0.0], [-2.077, 4.154, 0.0], [-6.231, 10.385, 1.597], [-10.385, 10.385, 1.597], [-2.077, 6.231, 1.597], [-6.231, 6.231, 1.597], [2.077, 2.077, 1.597], [-2.077, 2.077, 1.597], [-4.154, 10.385, 3.195], [-8.308, 10.385, 3.195], [0.0, 6.231, 3.195], [-4.154, 6.231, 3.195], [-8.308, 14.54, 3.195], [0.0, 2.077, 3.195], [-8.308, 8.308, 4.557], [-8.308, 12.462, 4.557], [-4.154, 4.154, 4.557], [-4.154, 8.308, 4.557], [0.0, 0.0, 4.557], [0.0, 4.154, 4.557], [-6.262, 12.42, 5.96], [-10.387, 12.437, 5.987], [-2.073, 8.298, 5.924], [-6.256, 8.353, 5.881], [2.103, 4.126, 5.946], [-2.045, 4.109, 5.954], [-2.201, 10.435, 7.411], [-1.953, 6.21, 7.507], [-1.953, 2.022, 7.578], [-6.322, 10.32, 7.58], [-10.393, 14.541, 7.589], [-6.315, 14.487, 7.587], [0.145, 6.519, 9.187], [-4.194, 10.434, 9.224], [-8.5, 9.554, 9.307], [0.118, 2.238, 9.371], [-4.223, 6.484, 8.928], [-8.347, 14.209, 9.358], [-3.342, 8.362, 10.19], [-4.07, 4.625, 10.418], [-10.239, 11.697, 10.28], [2.854, 4.045, 10.341], [-6.752, 11.259, 10.316], [-0.731, 4.459, 10.433], [-4.533, 11.983, 10.909], [-8.346, 12.759, 11.2], [1.239, 5.68, 11.278], [0.668, 0.906, 11.245], [-2.174, 6.298, 11.387], [-5.379, 7.031, 11.32], [-5.084, 9.597, 11.532], [-1.766, 8.71, 11.901], [-7.978, 15.104, 11.582], [-8.616, 10.229, 11.597], [0.992, 3.245, 11.712], [-2.476, 3.874, 11.965], [-6.951, 8.628, 12.269], [-6.407, 13.543, 12.354], [-0.925, 2.312, 12.468], [-9.892, 14.198, 12.449], [-0.276, 7.106, 12.528], [-3.726, 7.946, 12.62], [-6.666, 11.238, 12.706], [-3.227, 10.535, 12.778], [-10.195, 11.877, 12.768], [2.937, 4.208, 12.823], [-4.007, 5.596, 12.925], [-0.532, 4.862, 12.922], [-4.724, 12.499, 13.54], [-8.249, 13.129, 13.683], [0.722, 1.337, 13.74], [1.401, 6.17, 13.782], [-5.548, 7.559, 13.813], [-2.096, 6.9, 13.849], [-5.099, 10.192, 13.979], [-8.534, 10.826, 13.953], [-5.858, 5.306, 14.149], [-12.031, 11.498, 14.016], [1.115, 3.877, 14.096], [-2.368, 4.638, 14.206], [-9.793, 14.815, 14.835], [-10.46, 9.984, 14.781], [-0.818, 3.048, 14.871], [-3.649, 8.631, 14.906], [-4.294, 3.75, 14.898], [-7.014, 9.307, 14.799], [-10.146, 12.407, 15.279], [-6.671, 11.735, 15.214], [-1.156, 0.627, 15.334], [-3.948, 6.189, 15.418], [-0.464, 5.483, 15.397], [-7.423, 6.897, 15.325], [-8.21, 13.258, 16.058], [-8.927, 8.458, 16.013], [0.779, 1.471, 16.107], [-2.006, 7.032, 16.174], [-2.682, 2.175, 16.14], [-5.502, 7.745, 16.148], [-8.602, 10.74, 16.365], [-5.197, 10.056, 16.399], [-7.914, 15.553, 16.408], [-2.396, 4.464, 16.5], [1.08, 3.759, 16.451], [-1.733, 9.332, 16.466], [-9.827, 14.298, 17.349], [-6.368, 13.626, 17.317], [-0.832, 2.51, 17.388], [-3.636, 8.067, 17.391], [-0.145, 7.357, 17.409], [-7.116, 8.799, 17.348], [-10.217, 11.769, 17.654], [-6.779, 11.096, 17.65], [2.933, 4.13, 17.687], [-4.024, 5.516, 17.714], [-0.525, 4.814, 17.71], [-3.351, 10.384, 17.664], [-8.298, 12.617, 18.448], [-4.87, 11.932, 18.459], [0.707, 0.822, 18.472], [-2.084, 6.352, 18.488], [1.4, 5.662, 18.505], [-5.58, 7.068, 18.465], [-8.665, 10.21, 18.91], [-5.21, 9.493, 18.916], [-7.942, 15.026, 18.935], [-2.418, 3.93, 18.972], [1.023, 3.245, 18.966], [-1.751, 8.784, 18.949], [-9.873, 14.189, 19.719], [-6.409, 13.484, 19.705], [-0.9, 2.399, 19.766], [-3.675, 7.954, 19.737], [-0.194, 7.263, 19.765], [-7.139, 8.67, 19.725], [-10.183, 11.89, 20.064], [-6.734, 11.174, 20.063], [2.96, 4.234, 20.062], [-3.974, 5.644, 20.052], [-0.494, 4.973, 20.057], [-3.287, 10.514, 20.025]]}, "structure_relaxed_in_r2scan": {"lattice_angstrom": [[4.154, 4.154, 0.0], [-12.462, 12.462, 0.0], [0.987, -5.155, 36.879]], "species": ["Ni", "Ni", "Ni", "Ni", "Ni", "Ni", "Si", "Si", "Si", "Si", "Si", "Si", "Ni", "Ni", "Ni", "Ni", "Ni", "Ni", "Ni", "Ni", "Ni", "Ni", "Ni", "Ni", "Si", "Si", "Si", "Si", "Si", "Si", "Ni", "Ni", "Ni", "Ni", "Ni", "Ni", "Ni", "Ni", "As", "As", "As", "As", "As", "As", "In", "In", "In", "In", "In", "In", "As", "As", "As", "As", "As", "As", "Ga", "Ga", "Ga", "Ga", "Ga", "Ga", "As", "As", "As", "As", "As", "As", "In", "In", "In", "In", "In", "In", "As", "As", "As", "As", "As", "As", "Ga", "Ga", "Ga", "Ga", "Ga", "Ga", "As", "As", "As", "As", "As", "As", "In", "In", "In", "In", "In", "In", "As", "As", "As", "As", "As", "As", "Ga", "Ga", "Ga", "Ga", "Ga", "Ga", "As", "As", "As", "As", "As", "As", "In", "In", "In", "In", "In", "In", "As", "As", "As", "As", "As", "As", "Ga", "Ga", "Ga", "Ga", "Ga", "Ga", "Ni", "Ni", "Ni", "Ni", "Ni", "Ni", "Ni", "Ni", "Ni", "Ni", "Ni", "Ni", "Si", "Si", "Si", "Si", "Si", "Si", "Ni", "Ni", "Ni", "Ni", "Ni", "Ni", "Ni", "Ni", "Ni", "Ni", "Ni", "Ni", "Si", "Si", "Si", "Si", "Si", "Si", "Ni", "Ni", "Ni", "Ni", "Ni", "Ni", "Ni", "Ni", "Ni", "Ni", "Ni", "Ni", "Si", "Si", "Si", "Si", "Si", "Si", "Ni", "Ni", "Ni", "Ni", "Ni", "Ni", "Ni", "Ni", "Ni", "Ni", "Ni", "Ni", "Si", "Si", "Si", "Si", "Si", "Si", "Ni", "Ni", "Ni", "Ni", "Ni", "Ni", "Ni", "Ni", "Ni", "Ni", "Ni", "Ni", "Si", "Si", "Si", "Si", "Si", "Si", "Ni", "Ni", "Ni", "Ni", "Ni", "Ni"], "cartesian_positions_angstrom": [[-0.263, 6.57, -15.948], [-0.936, 1.749, -15.94], [-7.187, 7.947, -15.917], [-6.482, 12.814, -15.938], [-9.966, 13.469, -15.933], [-3.716, 7.259, -15.871], [-6.796, 10.522, -15.53], [-3.307, 9.776, -15.552], [-10.235, 11.184, -15.521], [-4.06, 4.963, -15.512], [2.905, 3.612, -15.519], [-0.55, 4.282, -15.487], [-5.262, 8.938, -14.798], [-8.039, 14.496, -14.831], [-2.509, 3.374, -14.761], [1.018, 2.709, -14.78], [-1.809, 8.18, -14.703], [-8.705, 9.602, -14.708], [-4.835, 11.327, -14.318], [-8.36, 12.037, -14.317], [-5.649, 6.511, -14.283], [-2.221, 5.788, -14.309], [-11.917, 12.802, -14.243], [1.435, 5.09, -14.195], [-0.231, 6.602, -13.645], [-0.875, 2.039, -13.608], [-6.387, 12.896, -13.606], [-9.932, 13.55, -13.593], [-7.137, 8.148, -13.552], [-3.727, 7.271, -13.451], [-6.798, 10.382, -13.173], [-3.364, 9.472, -13.2], [-0.63, 4.224, -13.116], [-4.132, 4.633, -13.128], [-10.299, 10.985, -13.158], [2.883, 3.23, -13.065], [-5.39, 8.422, -12.245], [-8.038, 13.816, -12.306], [-4.814, 10.894, -12.025], [-8.376, 11.562, -11.942], [-11.828, 12.282, -11.95], [1.289, 4.447, -11.888], [-1.786, 8.666, -11.706], [-2.381, 4.422, -11.678], [-10.281, 14.438, -10.642], [-6.134, 6.707, -10.253], [-6.284, 14.097, -10.438], [-2.16, 2.251, -10.192], [-2.107, 6.525, -10.119], [-6.256, 9.623, -10.06], [0.087, 2.102, -8.823], [-8.346, 14.538, -8.755], [-8.409, 10.252, -8.706], [-4.111, 10.354, -8.621], [-0.023, 6.279, -8.547], [-4.164, 6.294, -8.518], [-8.386, 8.239, -7.244], [-8.371, 12.463, -7.369], [-4.116, 4.194, -7.22], [-4.109, 8.351, -7.193], [-0.002, 0.02, -7.382], [0.028, 4.121, -7.323], [-6.316, 12.45, -5.929], [-10.414, 12.456, -5.959], [-2.037, 8.316, -5.864], [-6.26, 8.317, -5.906], [2.102, 4.157, -5.951], [-2.025, 4.147, -5.908], [-6.231, 10.385, -4.323], [-10.385, 10.385, -4.323], [-2.077, 6.231, -4.323], [-6.231, 6.231, -4.323], [2.077, 2.077, -4.323], [-2.077, 2.077, -4.323], [-4.154, 10.385, -2.726], [-8.308, 10.385, -2.726], [0.0, 6.231, -2.726], [-4.154, 6.231, -2.726], [-8.308, 14.54, -2.726], [0.0, 2.077, -2.726], [-8.308, 8.308, -1.363], [-8.308, 12.462, -1.363], [-4.154, 4.154, -1.363], [-4.154, 8.308, -1.363], [0.0, 0.0, -1.363], [0.0, 4.154, -1.363], [-6.231, 12.462, 0.0], [-10.385, 12.462, 0.0], [-2.077, 8.308, 0.0], [-6.231, 8.308, 0.0], [2.077, 4.154, 0.0], [-2.077, 4.154, 0.0], [-6.231, 10.385, 1.597], [-10.385, 10.385, 1.597], [-2.077, 6.231, 1.597], [-6.231, 6.231, 1.597], [2.077, 2.077, 1.597], [-2.077, 2.077, 1.597], [-4.154, 10.385, 3.195], [-8.308, 10.385, 3.195], [0.0, 6.231, 3.195], [-4.154, 6.231, 3.195], [-8.308, 14.54, 3.195], [0.0, 2.077, 3.195], [-8.308, 8.308, 4.557], [-8.308, 12.462, 4.557], [-4.154, 4.154, 4.557], [-4.154, 8.308, 4.557], [0.0, 0.0, 4.557], [0.0, 4.154, 4.557], [-6.268, 12.435, 5.956], [-10.391, 12.448, 5.978], [-2.082, 8.308, 5.912], [-6.254, 8.348, 5.872], [2.097, 4.13, 5.923], [-2.053, 4.101, 5.926], [-2.204, 10.437, 7.433], [-1.97, 6.201, 7.484], [-1.999, 2.017, 7.571], [-6.332, 10.327, 7.575], [-10.426, 14.556, 7.586], [-6.33, 14.504, 7.594], [0.084, 6.53, 9.169], [-4.216, 10.454, 9.22], [-8.496, 9.553, 9.272], [0.056, 2.245, 9.317], [-4.208, 6.509, 8.914], [-8.381, 14.202, 9.328], [-3.309, 8.397, 10.166], [-4.093, 4.621, 10.39], [-10.225, 11.697, 10.279], [2.846, 4.02, 10.356], [-6.765, 11.249, 10.327], [-0.693, 4.424, 10.424], [-4.566, 12.018, 10.916], [-8.34, 12.783, 11.181], [1.269, 5.678, 11.266], [0.685, 0.931, 11.19], [-2.136, 6.316, 11.402], [-5.353, 7.05, 11.326], [-5.092, 9.634, 11.543], [-1.753, 8.74, 11.908], [-7.964, 15.121, 11.566], [-8.622, 10.239, 11.602], [1.01, 3.254, 11.809], [-2.464, 3.896, 11.954], [-6.934, 8.605, 12.247], [-6.413, 13.555, 12.376], [-0.931, 2.308, 12.429], [-9.871, 14.197, 12.448], [-0.258, 7.121, 12.513], [-3.724, 7.962, 12.598], [-6.673, 11.244, 12.723], [-3.208, 10.526, 12.801], [-10.189, 11.876, 12.777], [2.969, 4.216, 12.841], [-3.989, 5.608, 12.913], [-0.526, 4.885, 12.915], [-4.709, 12.533, 13.523], [-8.243, 13.133, 13.68], [0.734, 1.371, 13.709], [1.414, 6.188, 13.767], [-5.532, 7.572, 13.813], [-2.088, 6.93, 13.833], [-5.072, 10.258, 14.002], [-8.522, 10.858, 13.981], [-5.823, 5.343, 14.167], [-12.008, 11.557, 14.053], [1.129, 3.938, 14.128], [-2.354, 4.686, 14.206], [-9.777, 14.849, 14.796], [-10.454, 10.015, 14.751], [-0.809, 3.079, 14.825], [-3.63, 8.664, 14.868], [-4.275, 3.769, 14.854], [-6.981, 9.332, 14.752], [-10.138, 12.428, 15.322], [-6.657, 11.759, 15.258], [-1.146, 0.647, 15.374], [-3.932, 6.206, 15.453], [-0.456, 5.499, 15.431], [-7.402, 6.917, 15.381], [-8.198, 13.321, 16.021], [-8.901, 8.533, 15.947], [0.792, 1.541, 16.042], [-1.988, 7.091, 16.134], [-2.672, 2.241, 16.085], [-5.475, 7.811, 16.112], [-8.59, 10.776, 16.397], [-5.187, 10.088, 16.43], [-7.909, 15.579, 16.445], [-2.387, 4.486, 16.512], [1.084, 3.789, 16.479], [-1.714, 9.358, 16.49], [-9.835, 14.262, 17.31], [-6.364, 13.582, 17.289], [-0.835, 2.475, 17.345], [-3.629, 8.045, 17.366], [-0.146, 7.344, 17.381], [-7.121, 8.763, 17.325], [-10.234, 11.673, 17.723], [-6.796, 11.0, 17.731], [2.914, 4.046, 17.746], [-4.024, 5.452, 17.765], [-0.545, 4.731, 17.756], [-3.355, 10.302, 17.728], [-8.309, 12.58, 18.4], [-4.871, 11.888, 18.412], [0.698, 0.79, 18.406], [-2.078, 6.33, 18.444], [1.383, 5.64, 18.434], [-5.576, 7.039, 18.42], [-8.679, 10.17, 18.988], [-5.201, 9.455, 18.99], [-7.951, 14.986, 18.996], [-2.419, 3.904, 19.014], [1.015, 3.217, 19.02], [-1.746, 8.764, 19.01], [-9.897, 14.121, 19.658], [-6.435, 13.402, 19.654], [-0.919, 2.322, 19.692], [-3.673, 7.883, 19.691], [-0.201, 7.215, 19.728], [-7.147, 8.6, 19.682], [-10.2, 11.88, 20.097], [-6.73, 11.148, 20.099], [2.965, 4.209, 20.084], [-3.964, 5.622, 20.088], [-0.488, 4.963, 20.076], [-3.272, 10.49, 20.065]]}}, {"contact_face": "(100)", "contact_strains_percent": [6.5, -6.2], "area_angstrom2": 103.5, "formula": "As48Ga21In25Ni88Si40", "electron_barrier_eV": 0.06, "hole_barrier_eV": 0.46, "interface_energy_J_per_m2": 1.37, "depth_of_the_deepest_atom_whose_bonding_differs_from_the_bulks_angstrom": 4.1, "k_mesh": [4, 2, 1], "largest_force_eV_per_angstrom": 0.046, "relaxation_settled": true, "thickest_mixed_layer_angstrom": 0.0, "contact_atoms": 128, "contact_atoms_over_3.6_angstrom_from_the_semiconductors": 80, "structure_from_the_learned_potential": {"lattice_angstrom": [[8.308, 0.0, 0.0], [0.0, 12.462, 0.0], [-0.137, 3.543, 36.383]], "species": ["Ni", "Ni", "Ni", "Ni", "Ni", "Ni", "Ni", "Ni", "Ni", "Ni", "Ni", "Si", "Ni", "Si", "Si", "Si", "Ni", "Si", "Si", "Si", "Ni", "Si", "Ni", "Ni", "Ni", "Ni", "Ni", "Ni", "Ni", "Ni", "Ni", "Ni", "As", "As", "As", "As", "As", "As", "In", "In", "In", "In", "In", "In", "As", "As", "As", "As", "As", "As", "Ga", "Ga", "Ga", "Ga", "Ga", "Ga", "As", "As", "As", "As", "As", "As", "In", "In", "In", "In", "In", "In", "As", "As", "As", "As", "As", "As", "Ga", "Ga", "Ga", "Ga", "Ga", "Ga", "As", "As", "As", "As", "As", "As", "In", "In", "In", "In", "In", "In", "As", "As", "As", "As", "As", "As", "Ga", "Ga", "Ga", "Ga", "Ga", "Ga", "As", "As", "As", "As", "As", "As", "In", "In", "In", "In", "In", "In", "As", "As", "As", "As", "Ga", "As", "As", "In", "Ga", "Ga", "Ni", "Ni", "Ni", "Ni", "Ni", "Ni", "Ni", "Ni", "Ni", "Ni", "Ni", "Ni", "Si", "Si", "Si", "Si", "Si", "Si", "Si", "Si", "Ni", "Ni", "Ni", "Ni", "Ni", "Ni", "Ni", "Ni", "Ni", "Ni", "Ni", "Ni", "Ni", "Ni", "Ni", "Ni", "Si", "Si", "Si", "Si", "Si", "Si", "Si", "Si", "Ni", "Ni", "Ni", "Ni", "Ni", "Ni", "Ni", "Ni", "Ni", "Ni", "Ni", "Ni", "Ni", "Ni", "Ni", "Ni", "Si", "Si", "Si", "Si", "Si", "Si", "Si", "Si", "Ni", "Ni", "Ni", "Ni", "Ni", "Ni", "Ni", "Ni", "Ni", "Ni", "Ni", "Ni", "Ni", "Ni", "Ni", "Ni", "Si", "Si", "Si", "Si", "Si", "Si", "Si", "Si", "Ni", "Ni", "Ni", "Ni"], "cartesian_positions_angstrom": [[7.052, 8.175, -15.593], [5.021, 11.309, -15.58], [2.947, 1.946, -15.485], [0.854, 5.205, -15.457], [6.342, 1.792, -15.135], [0.201, 11.12, -15.092], [4.237, 4.909, -15.076], [2.17, 7.783, -14.888], [0.315, 2.755, -14.579], [4.474, 9.002, -14.523], [6.662, 5.934, -14.58], [2.304, 3.834, -14.285], [2.404, 12.163, -14.33], [6.489, 10.001, -14.218], [4.494, 0.712, -14.122], [6.566, 3.796, -13.979], [0.166, 9.02, -13.817], [4.396, 6.865, -13.904], [2.368, 9.925, -13.834], [0.357, 0.678, -13.787], [6.554, 12.182, -13.829], [0.344, 6.8, -13.747], [4.482, 2.881, -13.693], [2.485, 5.868, -13.162], [4.414, 11.057, -13.133], [2.224, 1.876, -12.985], [0.295, 4.645, -13.084], [6.264, 7.83, -13.017], [6.901, 1.919, -12.694], [5.146, 5.096, -12.673], [0.819, 11.117, -12.553], [1.945, 8.335, -12.208], [4.295, 8.968, -12.044], [3.214, 3.998, -11.912], [2.807, 12.266, -11.895], [-0.375, 8.743, -11.601], [7.206, 12.216, -11.651], [7.034, 4.068, -11.532], [6.07, 6.493, -10.554], [1.978, 6.441, -10.491], [2.083, 2.02, -10.33], [6.108, 10.369, -10.092], [6.336, 1.882, -10.113], [1.855, 10.173, -10.218], [8.212, 6.256, -8.821], [4.07, 6.292, -8.796], [4.162, 2.06, -8.691], [0.115, 2.064, -8.58], [3.981, 10.37, -8.604], [8.236, 10.39, -8.468], [0.065, 0.007, -7.189], [8.331, 4.235, -7.338], [8.271, 8.236, -7.284], [4.166, 12.472, -7.281], [4.188, 4.216, -7.371], [4.106, 8.261, -7.284], [6.242, 0.007, -5.916], [6.249, 4.164, -5.963], [6.192, 8.29, -5.924], [2.133, 12.466, -5.879], [2.109, 4.175, -5.967], [2.04, 8.288, -5.917], [6.231, 10.385, -4.323], [6.231, 2.077, -4.323], [6.231, 6.231, -4.323], [2.077, 10.385, -4.323], [2.077, 2.077, -4.323], [2.077, 6.231, -4.323], [0.0, 10.385, -2.726], [8.308, 2.077, -2.726], [8.308, 6.231, -2.726], [4.154, 10.385, -2.726], [4.154, 2.077, -2.726], [4.154, 6.231, -2.726], [0.0, 0.0, -1.363], [8.308, 4.154, -1.363], [8.308, 8.308, -1.363], [4.154, 12.462, -1.363], [4.154, 4.154, -1.363], [4.154, 8.308, -1.363], [6.231, 0.0, 0.0], [6.231, 4.154, 0.0], [6.231, 8.308, 0.0], [2.077, 12.462, 0.0], [2.077, 4.154, 0.0], [2.077, 8.308, 0.0], [6.231, 10.385, 1.597], [6.231, 2.077, 1.597], [6.231, 6.231, 1.597], [2.077, 10.385, 1.597], [2.077, 2.077, 1.597], [2.077, 6.231, 1.597], [0.0, 10.385, 3.195], [8.308, 2.077, 3.195], [8.308, 6.231, 3.195], [4.154, 10.385, 3.195], [4.154, 2.077, 3.195], [4.154, 6.231, 3.195], [0.0, 0.0, 4.557], [8.308, 4.154, 4.557], [8.308, 8.308, 4.557], [4.154, 12.462, 4.557], [4.154, 4.154, 4.557], [4.154, 8.308, 4.557], [6.245, -0.091, 5.926], [6.228, 4.161, 5.979], [6.233, 8.215, 5.924], [2.08, 12.442, 5.954], [2.069, 4.244, 5.973], [2.062, 8.327, 5.859], [2.754, 10.344, 7.391], [2.006, 2.111, 7.464], [5.638, 10.27, 7.413], [6.163, 1.998, 7.462], [6.128, 6.233, 7.673], [1.95, 6.368, 7.58], [4.104, 2.224, 9.095], [8.245, 2.17, 9.158], [3.894, 6.961, 9.341], [8.214, 6.553, 9.35], [4.756, 4.64, 9.717], [3.668, 12.06, 9.776], [6.994, 10.333, 9.722], [2.092, 9.402, 9.986], [0.983, 4.282, 10.307], [0.108, 12.39, 10.334], [5.831, 2.759, 10.692], [8.095, 8.494, 10.744], [5.626, 11.796, 10.964], [2.936, 5.49, 11.055], [3.925, 1.288, 11.269], [6.413, 5.068, 11.497], [4.137, 8.181, 11.386], [2.126, 11.664, 11.525], [-0.105, 2.292, 11.522], [0.268, 6.272, 11.716], [6.326, 9.582, 11.96], [2.28, 3.256, 12.157], [4.423, 4.047, 12.224], [6.4, 7.329, 12.134], [6.207, 1.113, 12.255], [0.244, 10.319, 12.203], [2.208, 7.304, 12.24], [4.227, 10.482, 12.196], [2.111, 1.105, 12.728], [0.113, 4.26, 12.758], [-0.008, 0.045, 12.81], [2.312, 9.444, 12.804], [4.498, 6.266, 12.887], [6.429, 3.216, 13.083], [-0.076, 8.293, 13.348], [5.983, 11.542, 13.445], [2.072, 5.342, 13.437], [4.2, 2.091, 13.527], [6.941, 5.718, 13.858], [4.883, 8.695, 13.816], [3.03, 11.669, 13.864], [0.623, 2.346, 13.93], [4.762, 4.384, 14.571], [6.762, 1.253, 14.558], [2.726, 7.522, 14.478], [0.657, 10.597, 14.446], [2.634, 3.442, 14.622], [4.734, 0.307, 14.894], [0.604, 6.592, 14.733], [6.818, 9.703, 14.61], [0.578, 0.286, 15.087], [2.752, 9.669, 15.079], [6.8, 3.423, 15.279], [4.811, 6.585, 15.089], [2.599, 1.274, 15.266], [4.759, 10.625, 15.473], [0.539, 4.429, 15.305], [6.813, 7.612, 15.414], [4.799, 2.351, 15.97], [7.018, 11.66, 15.866], [2.828, 5.488, 15.866], [0.798, 8.596, 15.867], [0.076, 2.162, 16.398], [2.151, 11.516, 16.341], [6.305, 5.34, 16.393], [4.246, 8.39, 16.375], [2.278, 3.26, 16.898], [4.313, 0.152, 17.112], [0.228, 6.354, 17.006], [6.449, 9.502, 17.015], [4.333, 4.251, 17.145], [6.426, 1.094, 17.1], [2.289, 7.325, 17.146], [0.22, 10.451, 17.118], [2.243, 1.118, 17.543], [4.348, 10.459, 17.702], [0.21, 4.193, 17.625], [6.446, 7.352, 17.664], [0.215, 0.132, 17.786], [2.302, 9.487, 17.736], [6.401, 3.247, 17.76], [4.359, 6.382, 17.779], [4.118, 2.223, 18.412], [6.306, 11.559, 18.349], [2.187, 5.247, 18.386], [0.125, 8.413, 18.364], [0.819, 2.342, 18.859], [2.744, 11.748, 18.884], [6.986, 5.437, 18.842], [4.872, 8.576, 18.869], [4.71, 4.438, 19.411], [6.85, 1.31, 19.393], [2.632, 7.531, 19.442], [0.565, 10.659, 19.377], [2.696, 3.429, 19.778], [4.775, 0.35, 19.593], [0.62, 6.529, 19.586], [6.836, 9.676, 19.56], [0.598, 0.291, 20.123], [2.64, 9.692, 19.996], [6.822, 3.444, 20.068], [4.718, 6.584, 20.077], [2.659, 1.258, 20.343], [4.718, 10.647, 20.205], [0.614, 4.374, 20.238], [6.87, 7.514, 20.153]]}, "structure_relaxed_in_r2scan": {"lattice_angstrom": [[8.308, 0.0, 0.0], [0.0, 12.462, 0.0], [-0.16, 3.548, 36.42]], "species": ["Ni", "Ni", "Ni", "Ni", "Ni", "Ni", "Ni", "Ni", "Ni", "Ni", "Ni", "Si", "Ni", "Si", "Si", "Si", "Ni", "Si", "Si", "Si", "Ni", "Si", "Ni", "Ni", "Ni", "Ni", "Ni", "Ni", "Ni", "Ni", "Ni", "Ni", "As", "As", "As", "As", "As", "As", "In", "In", "In", "In", "In", "In", "As", "As", "As", "As", "As", "As", "Ga", "Ga", "Ga", "Ga", "Ga", "Ga", "As", "As", "As", "As", "As", "As", "In", "In", "In", "In", "In", "In", "As", "As", "As", "As", "As", "As", "Ga", "Ga", "Ga", "Ga", "Ga", "Ga", "As", "As", "As", "As", "As", "As", "In", "In", "In", "In", "In", "In", "As", "As", "As", "As", "As", "As", "Ga", "Ga", "Ga", "Ga", "Ga", "Ga", "As", "As", "As", "As", "As", "As", "In", "In", "In", "In", "In", "In", "As", "As", "As", "As", "Ga", "As", "As", "In", "Ga", "Ga", "Ni", "Ni", "Ni", "Ni", "Ni", "Ni", "Ni", "Ni", "Ni", "Ni", "Ni", "Ni", "Si", "Si", "Si", "Si", "Si", "Si", "Si", "Si", "Ni", "Ni", "Ni", "Ni", "Ni", "Ni", "Ni", "Ni", "Ni", "Ni", "Ni", "Ni", "Ni", "Ni", "Ni", "Ni", "Si", "Si", "Si", "Si", "Si", "Si", "Si", "Si", "Ni", "Ni", "Ni", "Ni", "Ni", "Ni", "Ni", "Ni", "Ni", "Ni", "Ni", "Ni", "Ni", "Ni", "Ni", "Ni", "Si", "Si", "Si", "Si", "Si", "Si", "Si", "Si", "Ni", "Ni", "Ni", "Ni", "Ni", "Ni", "Ni", "Ni", "Ni", "Ni", "Ni", "Ni", "Ni", "Ni", "Ni", "Ni", "Si", "Si", "Si", "Si", "Si", "Si", "Si", "Si", "Ni", "Ni", "Ni", "Ni"], "cartesian_positions_angstrom": [[7.11, 8.17, -15.618], [5.066, 11.354, -15.606], [2.999, 1.981, -15.48], [0.894, 5.177, -15.499], [6.297, 1.748, -15.136], [0.203, 11.11, -15.124], [4.194, 4.873, -15.082], [2.187, 7.767, -14.905], [0.299, 2.759, -14.59], [4.486, 9.013, -14.517], [6.639, 5.908, -14.602], [2.285, 3.833, -14.222], [2.411, 12.156, -14.304], [6.507, 10.001, -14.278], [4.491, 0.706, -14.046], [6.557, 3.779, -14.013], [0.18, 9.03, -13.817], [4.4, 6.864, -13.934], [2.375, 9.921, -13.831], [0.364, 0.667, -13.814], [6.582, 12.168, -13.814], [0.32, 6.807, -13.816], [4.486, 2.882, -13.668], [2.484, 5.896, -13.139], [4.43, 11.045, -13.142], [2.206, 1.858, -12.983], [0.274, 4.67, -13.124], [6.284, 7.813, -13.051], [6.958, 1.942, -12.685], [5.148, 5.107, -12.686], [0.825, 11.126, -12.553], [1.95, 8.376, -12.179], [4.328, 8.95, -12.005], [3.214, 4.014, -11.887], [2.839, 12.256, -11.863], [-0.362, 8.691, -11.599], [7.222, 12.23, -11.633], [7.032, 4.093, -11.535], [6.063, 6.516, -10.568], [1.949, 6.448, -10.508], [2.029, 2.022, -10.361], [6.113, 10.355, -10.111], [6.285, 1.895, -10.133], [1.885, 10.174, -10.224], [8.195, 6.242, -8.812], [4.062, 6.29, -8.8], [4.12, 2.059, -8.698], [0.078, 2.054, -8.586], [3.999, 10.38, -8.586], [8.236, 10.379, -8.482], [0.056, -0.004, -7.2], [8.313, 4.223, -7.336], [8.282, 8.232, -7.284], [4.153, 12.478, -7.276], [4.178, 4.211, -7.378], [4.114, 8.265, -7.287], [6.236, 0.008, -5.917], [6.234, 4.16, -5.957], [6.199, 8.291, -5.922], [2.119, 12.47, -5.875], [2.098, 4.174, -5.967], [2.048, 8.289, -5.913], [6.231, 10.385, -4.323], [6.231, 2.077, -4.323], [6.231, 6.231, -4.323], [2.077, 10.385, -4.323], [2.077, 2.077, -4.323], [2.077, 6.231, -4.323], [0.0, 10.385, -2.726], [8.308, 2.077, -2.726], [8.308, 6.231, -2.726], [4.154, 10.385, -2.726], [4.154, 2.077, -2.726], [4.154, 6.231, -2.726], [0.0, 0.0, -1.363], [8.308, 4.154, -1.363], [8.308, 8.308, -1.363], [4.154, 12.462, -1.363], [4.154, 4.154, -1.363], [4.154, 8.308, -1.363], [6.231, 0.0, 0.0], [6.231, 4.154, 0.0], [6.231, 8.308, 0.0], [2.077, 12.462, 0.0], [2.077, 4.154, 0.0], [2.077, 8.308, 0.0], [6.231, 10.385, 1.597], [6.231, 2.077, 1.597], [6.231, 6.231, 1.597], [2.077, 10.385, 1.597], [2.077, 2.077, 1.597], [2.077, 6.231, 1.597], [0.0, 10.385, 3.195], [8.308, 2.077, 3.195], [8.308, 6.231, 3.195], [4.154, 10.385, 3.195], [4.154, 2.077, 3.195], [4.154, 6.231, 3.195], [0.0, 0.0, 4.557], [8.308, 4.154, 4.557], [8.308, 8.308, 4.557], [4.154, 12.462, 4.557], [4.154, 4.154, 4.557], [4.154, 8.308, 4.557], [6.254, -0.092, 5.914], [6.224, 4.178, 5.974], [6.239, 8.228, 5.921], [2.078, 12.433, 5.947], [2.072, 4.257, 5.972], [2.056, 8.32, 5.842], [2.77, 10.319, 7.397], [2.033, 2.111, 7.455], [5.624, 10.282, 7.438], [6.172, 2.001, 7.449], [6.115, 6.249, 7.691], [1.945, 6.382, 7.604], [4.129, 2.222, 9.087], [8.27, 2.169, 9.136], [3.898, 6.997, 9.339], [8.192, 6.546, 9.377], [4.712, 4.627, 9.702], [3.7, 12.026, 9.774], [7.057, 10.371, 9.709], [2.076, 9.439, 9.962], [1.04, 4.238, 10.268], [0.162, 12.412, 10.333], [5.813, 2.763, 10.708], [8.096, 8.517, 10.746], [5.656, 11.771, 11.005], [2.934, 5.488, 11.058], [3.932, 1.259, 11.265], [6.377, 5.109, 11.486], [4.149, 8.198, 11.379], [2.154, 11.647, 11.529], [-0.096, 2.247, 11.516], [0.267, 6.274, 11.701], [6.346, 9.574, 11.992], [2.29, 3.26, 12.171], [4.429, 4.057, 12.226], [6.415, 7.333, 12.201], [6.228, 1.114, 12.251], [0.243, 10.317, 12.22], [2.212, 7.308, 12.237], [4.25, 10.492, 12.222], [2.092, 1.106, 12.684], [0.096, 4.25, 12.685], [-0.016, 0.036, 12.795], [2.315, 9.453, 12.771], [4.483, 6.282, 12.877], [6.428, 3.232, 13.074], [-0.042, 8.275, 13.366], [6.023, 11.526, 13.477], [2.032, 5.336, 13.426], [4.196, 2.088, 13.521], [6.973, 5.688, 13.871], [4.891, 8.705, 13.823], [3.029, 11.692, 13.873], [0.636, 2.374, 13.918], [4.752, 4.4, 14.554], [6.759, 1.262, 14.547], [2.713, 7.53, 14.45], [0.651, 10.6, 14.438], [2.645, 3.452, 14.618], [4.744, 0.306, 14.896], [0.616, 6.596, 14.774], [6.826, 9.693, 14.64], [0.582, 0.288, 15.035], [2.758, 9.68, 15.029], [6.808, 3.439, 15.247], [4.816, 6.597, 15.064], [2.602, 1.269, 15.245], [4.755, 10.622, 15.479], [0.544, 4.428, 15.309], [6.823, 7.603, 15.406], [4.826, 2.373, 15.959], [7.033, 11.691, 15.89], [2.839, 5.524, 15.859], [0.829, 8.625, 15.873], [0.042, 2.128, 16.382], [2.107, 11.488, 16.345], [6.261, 5.322, 16.396], [4.199, 8.376, 16.363], [2.272, 3.258, 16.857], [4.307, 0.153, 17.101], [0.213, 6.345, 17.014], [6.432, 9.497, 17.019], [4.302, 4.245, 17.178], [6.41, 1.089, 17.154], [2.26, 7.315, 17.195], [0.192, 10.445, 17.161], [2.214, 1.106, 17.485], [4.322, 10.463, 17.695], [0.193, 4.176, 17.604], [6.42, 7.34, 17.643], [0.208, 0.131, 17.821], [2.294, 9.488, 17.754], [6.384, 3.244, 17.772], [4.337, 6.389, 17.786], [4.044, 2.2, 18.418], [6.266, 11.545, 18.375], [2.163, 5.192, 18.392], [0.092, 8.394, 18.361], [0.884, 2.373, 18.864], [2.754, 11.798, 18.901], [7.015, 5.451, 18.856], [4.891, 8.601, 18.879], [4.701, 4.445, 19.402], [6.854, 1.309, 19.422], [2.619, 7.532, 19.452], [0.575, 10.649, 19.392], [2.72, 3.444, 19.874], [4.771, 0.372, 19.656], [0.63, 6.53, 19.626], [6.851, 9.678, 19.606], [0.616, 0.293, 20.126], [2.65, 9.707, 19.982], [6.841, 3.458, 20.056], [4.722, 6.592, 20.063], [2.654, 1.268, 20.401], [4.717, 10.655, 20.234], [0.632, 4.386, 20.28], [6.863, 7.506, 20.167]]}}], "notes_on_the_results": {"notes": ["at electron barriers under 0.17 eV the Fermi level is inside r²SCAN's own conduction band, whose electrons may hold the barrier up", "in 1 of its 3 cells the two crystals have mixed, so the interface isn't abrupt: the barrier there is that of the mixed layer found, and not of the contact's own crystal and face, and the interface energy includes the heat of that reaction, as far as this thin cell and short search let it go", "the search could add or remove atoms at the chemical potentials given, as if from a reservoir, and the interface energy includes what that gained; had the two crystals been their only source, with pure elements left over or the alloy's proportions shifted, the same cells would give 1.68 J/m², or less if those elements reacted in turn", "along (001) this ordered alloy is a stack of pure planes, and the search tried only three of each face's four endings, so which parent compound's layer meets the contact, and a surplus of up to a plane, may come from that limit or from only a slight preference", "the calculated gap is 0.2 to 0.4 eV narrower than the measured one"]}, "run_times": ["structure search with the learned potential PET-MAD, 3 runs (222 to 241 atoms): 1,067 to 2,037 s each on 16 vCPUs (AMD EPYC).", "r²SCAN relaxation in our DFT code, 3 runs (222 to 241 atoms): 167 to 348 s each on 60 vCPUs (AMD EPYC, Intel Xeon).", "r²SCAN single point in our DFT code (241 atoms): 730 s on 60 vCPUs (AMD EPYC).", "r²SCAN single point in our DFT code, 2 runs (222 to 230 atoms): 291 to 315 s each on 60 vCPUs (AMD EPYC)."]}